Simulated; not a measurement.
{"formula": "LaMg2GaGe", "space_group": "I4mm", "property": "magnetic ground state among collinear orders", "method": {"name": "r²SCAN", "program": "dft", "known_error": "On metals with no moment on V to Ni or in an f shell in our tests, it told rightly whether a magnet has a net moment or is an antiferromagnet in 4 of 7, gave moments to 7 of 18 that have no magnetic order, and made weak magnets' moments several times too large. Its competing phases and elements may have used any of our builds. Put on one zero, their energies agreed within 0.13 meV per atom in nine of ten, but about one magnetic run in fifty ended in another state."}, "notes": ["The moments are spins alone, and a site's is that within a sphere whose radius is about 0.4 of its atom's shortest bond.", "The polarisation is averaged over about 0.1 eV."], "caution": "Some of these results are doubtful; see the notes after them.", "structure": {"cell": {"a": 4.404, "c": 11.645}, "sites": [["La", "2a", 0, 0, 0], ["Mg", "4b", 0, 0.5, 0.2483], ["Ga", "2a", 0, 0, 0.3882], ["Ge", "2a", 0, 0, 0.6032]], "relaxed_in": "r²SCAN", "starting_structure": "a calculated one from the Open Quantum Materials Database"}, "values": {"magnetic_order": "ferromagnetic", "kind_of_order_is_decided_in_this_method": true, "net_moment_μB_per_formula_unit": 0.36, "magnetisation_T": 0.037, "site_moments_μB": {"La": 0.1}, "spin_polarisation_at_fermi_level_percent": 5, "list_of_orders": [{"order": "parallel spins", "energy_meV_per_magnetic_atom": -13.1}, {"order": "no moments", "energy_meV_per_magnetic_atom": 0}]}, "ground_state": {"method": "r²SCAN", "program": "dft", "energy_above_hull_meV_per_atom": 18}, "notes_on_the_results": {"notes": ["By their coarse meshes of k-points, the list's energies can be several meV off.", "DFT often gives a metal weak moments that the real one lacks, so this one's may not be real.", "This is the lowest state found from five collinear starts. The list's distances and energies, per La, are from rougher runs with fewer k-points, on the structure relaxed from parallel spins. With the full k-points, and relaxed only where that promised a gain, the best other state lies 8.0 meV per La higher. Most of the moment lies outside the spheres of the atoms that count as magnetic, so these energies aren't couplings between those atoms' spins."]}}